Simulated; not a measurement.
{"formula": "AgTi2(PO4)3", "space_group": "R-3c", "property": "Seebeck coefficient against doping and temperature", "of": {"carriers": "holes"}, "method": {"name": "Boltzmann equation at a constant relaxation time, on r²SCAN's bands with spin–orbit coupling", "program": "The DFT code and BoltzTraP2 26.3.1", "known_error": "In our only tests with gaps over 1 eV in r²SCAN, on three oxides and TiCoSb, whose gaps reach 2.2 eV, it fell short of all 14 measured coefficients, typically by a third."}, "notes": ["BoltzTraP2 interpolated the bands from 19 k-points that symmetry leaves distinct, and misses further points near the edges by about 3 meV.", "Each mass is that of one parabolic band with as many holes and the same conductivity or Seebeck coefficient.", "The values without an axis are for grains of all orientations side by side.", "While one sign of carrier conducts, the coefficient depends on how the relaxation time changes with energy, and not on its length. The second set of values has scattering in proportion to the density of states, which in doped crystals missed measurements by more, nearly always falling short, and sometimes had the wrong sign.", "Doping only moves the Fermi level in the static crystal's bands, which is crude at 10²¹ per cm³. Phonon drag and polarons are left out, and whether the crystal can be so doped or so heated isn't calculated.", "The remaining notes are on the crystal's structure and ground state.", "r²SCAN puts Cu's and Ag's filled d levels too high, so such a compound's gap is typically 0.8 to 1.5 eV too narrow, and can close."], "caution": "Some of these results are doubtful; see the notes after them.", "values": {"net_doping_per_cm3": [1e+18, 1e+19, 1e+20, 1e+21], "seebeck_coefficient_microvolt_per_K": {"300 K": [680, 482, 291, 134], "600 K": [776, 577, 380, 188], "900 K": [805, 606, 408, 209]}, "seebeck_coefficient_with_scattering_by_density_of_states_microvolt_per_K": {"300 K": [582, 384, 193, 48], "600 K": [700, 502, 306, 124], "900 K": [754, 556, 358, 165]}, "seebeck_coefficient_by_axis_microvolt_per_K": {"a": {"300 K": [678, 480, 289, 128], "600 K": [770, 572, 374, 182], "900 K": [801, 602, 404, 205]}, "c": {"300 K": [680, 483, 292, 139], "600 K": [779, 581, 383, 191], "900 K": [807, 608, 410, 211]}}, "conductivity_over_relaxation_time_1e18_per_ohm_m_s": {"300 K": [0.0065, 0.064, 0.62, 4.7], "600 K": [0.0039, 0.039, 0.38, 3.4], "900 K": [0.0027, 0.027, 0.27, 2.5]}, "conductivity_over_relaxation_time_by_axis_1e18_per_ohm_m_s": {"a": {"300 K": [0.0038, 0.038, 0.37, 2.8], "600 K": [0.0022, 0.022, 0.22, 1.9], "900 K": [0.0015, 0.015, 0.15, 1.4]}, "c": {"300 K": [0.012, 0.12, 1.1, 8.6], "600 K": [0.0072, 0.072, 0.71, 6.3], "900 K": [0.0051, 0.051, 0.51, 4.7]}}, "fermi_level_below_the_valence_band_top_eV": {"300 K": [-0.14, -0.08, -0.02, 0.06], "600 K": [-0.35, -0.23, -0.11, 0.02], "900 K": [-0.59, -0.41, -0.23, -0.04]}, "conductivity_mass_in_electron_masses": {"300 K": [4.4, 4.4, 4.6, 5.9], "600 K": [7.3, 7.3, 7.4, 8.4], "900 K": [10, 10, 10, 11]}, "seebeck_mass_in_electron_masses": {"300 K": [4.2, 4.2, 4.4, 5.2], "600 K": [4.4, 4.4, 4.4, 4.3], "900 K": [3.7, 3.7, 3.7, 3.4]}, "highest_power_factor_over_relaxation_time_1e10_W_per_m_K2_s": {"300 K": 8.6, "600 K": 12, "900 K": 11}, "doping_at_that_power_factor_per_cm3": {"300 K": 8e+20, "600 K": 1e+21, "900 K": 1e+21}, "seebeck_coefficient_at_that_power_factor_microvolt_per_K": {"300 K": 146, "600 K": 188, "900 K": 209}, "gap_of_these_bands_eV": 2.25}, "structure": {"cell": {"a": 8.536, "c": 22.074}, "sites": [["Ag", "6b", 0, 0, 0], ["Ti", "12c", 0, 0, 0.1455], ["P", "18e", 0.2859, 0, 0.25], ["O", "36f", 0.0269, 0.1981, 0.1935], ["O", "36f", 0.0285, 0.1935, 0.9098]], "relaxed_in": "r²SCAN", "starting_structure": "a calculated one from the Materials Cloud three-dimensional crystals database, as copied in the data set Massive Atomic Diversity"}, "ground_state": {"method": "r²SCAN", "program": "dft", "energy_above_hull_meV_per_atom": 0, "magnetic_order": "none"}, "notes_on_the_results": {"notes": ["The bands have a gap of 2.25 eV, against a gap of 2.32 eV without spin–orbit coupling.", "Within 0.3 eV of their top, the valence bands have maxima at Γ (one valley), at Γ (one valley, 0.08 eV lower), at a point near k = (0.27, 0, 0.02) (one valley, 0.16 eV lower) and at the zone-boundary point k = (0.5, 0, 0.5) (one valley, 0.25 eV lower). Here k is in the reciprocal axes of the conventional cell. Valleys with a barrier of under 15 meV between them count as one.", "The highest power factor is sought among the dopings of 10¹⁷ to 10²¹ per cm³ that give the coefficient the carriers' own sign, and leave the Fermi level within 0.5 eV of the gap. At 600 and 900 K it is still rising at one of those limits."]}, "run_times": {"this_property": ["r²SCAN+SOC single point with band energies, 2 runs (36 atoms, 25 k-points): 26 s (bands at 16 k-points) and 45 s (bands at 35 k-points) on 16 vCPUs (AMD EPYC).", "BoltzTraP2, band interpolation and Boltzmann transport (36 atoms, 23 bands, 19 irreducible k-points): 5 s on 4 vCPUs (AMD EPYC).", "BoltzTraP2, band interpolation and search for valleys (36 atoms, 23 bands, 19 irreducible k-points): 2 s on 4 vCPUs (AMD EPYC).", "Together these used 19 vCPU-minutes."]}}